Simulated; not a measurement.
{"material": "amorphous Si₇₅Ca₂₅ oxynitride with 18% N", "nominal_atomic_percent": {"Ca": 9.6, "N": 11.09, "O": 50.53, "Si": 28.79}, "how_its_cells_were_made": "The learned potential PET-MAD-S 1.6 cooled 6 melts of about 102 atoms (starting temperature 3900 to 4500 K) at 85 to 99 K/ps, with its pressure corrected to DFT's, to 45% of their starting temperature, and then to 300 K in a few ps. VASP, in r²SCAN+rVV10 without spin, then relaxed each glass's atoms and volume at 0 K. Springs kept the hot anions from pairing. So fast a quench leaves more disorder than a real glass has, and the composition may really crystallise or unmix.", "cell": "Number 2 of 6. One cell's values scatter about the glass's.", "atoms_in_the_cell": {"Ca": 9, "N": 10, "O": 50, "Si": 28}, "structure": {"method": "A learned potential's quench, last relaxed in r²SCAN+rVV10 by our DFT code.", "cubic_cell_side_angstrom": 10.833, "positions_angstrom": {"Ca": [[8.58, 3.92, 2.13], [4.24, 7.1, 6.38], [1.86, 9.76, 5.85], [10.55, 9.73, 10.74], [5.99, 4.01, 7.5], [5.54, 10.3, 5.2], [0.62, 3.03, 0.76], [10.48, 7.91, 3.2], [7.08, 1.69, 9.63]], "N": [[5.41, 3.21, 0.23], [3.02, 10.21, 2.89], [0.11, 5.87, 4.33], [6.81, 7.87, 1.18], [4.76, 4.26, 5.39], [10.78, 3.35, 3.05], [9.38, 1.81, 5.0], [3.38, 0.12, 0.16], [8.49, 7.99, 7.26], [2.66, 1.21, 8.52]], "O": [[6.22, 6.13, 4.21], [10.58, 6.37, 6.93], [4.78, 1.46, 2.3], [1.9, 6.26, 9.1], [4.34, 10.03, 8.72], [7.29, 1.94, 1.53], [5.41, 1.58, 8.1], [2.06, 8.89, 9.86], [9.59, 1.23, 2.34], [8.37, 6.2, 2.77], [0.46, 9.76, 2.07], [2.04, 1.37, 2.0], [2.74, 5.24, 6.78], [2.75, 2.8, 10.74], [6.83, 8.36, 9.24], [6.57, 1.44, 5.15], [5.99, 10.05, 0.53], [9.55, 7.74, 1.04], [2.2, 4.12, 4.36], [9.18, 6.0, 9.11], [9.57, 3.88, 0.05], [5.91, 8.65, 6.64], [4.15, 5.32, 2.96], [3.78, 0.1, 6.35], [5.31, 9.08, 3.06], [8.63, 0.19, 0.1], [0.73, 0.7, 4.05], [8.49, 5.51, 5.37], [8.16, 8.04, 4.53], [3.89, 4.39, 8.97], [4.45, 8.24, 10.52], [6.15, 6.3, 7.63], [3.37, 8.29, 4.67], [10.8, 8.08, 8.81], [7.61, 3.84, 9.09], [7.81, 5.59, 0.38], [8.1, 10.3, 5.86], [10.43, 9.0, 5.38], [1.59, 5.32, 2.14], [0.31, 1.65, 7.18], [6.18, 3.73, 2.93], [10.25, 3.94, 6.4], [8.44, 1.84, 7.2], [0.78, 1.05, 10.45], [2.33, 8.17, 7.33], [1.4, 3.69, 8.48], [3.52, 5.3, 0.46], [7.63, 10.31, 2.56], [2.65, 2.69, 6.38], [3.16, 7.52, 2.09]], "Si": [[1.6, 7.82, 8.69], [6.48, 9.35, 1.96], [6.05, 8.53, 10.6], [8.31, 0.64, 1.58], [5.31, 4.77, 3.92], [3.11, 5.89, 1.9], [8.56, 4.76, 9.97], [9.7, 7.1, 8.06], [0.91, 4.66, 3.54], [3.51, 0.61, 1.78], [3.68, 8.66, 3.16], [5.79, 2.64, 1.72], [2.34, 1.26, 10.18], [6.79, 7.78, 7.66], [7.78, 6.48, 4.28], [4.0, 3.9, 10.58], [3.14, 4.04, 5.65], [8.2, 6.92, 1.23], [4.15, 0.6, 7.83], [1.73, 2.3, 7.64], [3.57, 9.53, 10.04], [9.86, 2.4, 6.52], [7.98, 1.1, 5.72], [8.89, 8.88, 5.82], [10.39, 1.84, 3.66], [2.45, 4.94, 8.36], [1.41, 0.0, 2.74], [10.12, 5.42, 5.7]]}}, "density": {"method": "The volume that VASP's r²SCAN+rVV10 gave after the learned potential's quench.", "known_error": "It was 4% from the measured density (root mean square) in 45 oxide glasses and dense films.", "g_per_cm3": 2.73}, "thermal_conductivity": {"method": "Calculated by the harmonic theory of Allen and Feldman, in r²SCAN+rVV10 without spin, by our plane-wave PAW DFT code. That relaxed the cell's atoms again at its volume, to 0.003 eV/Å, and found its force constants by perturbation theory, at 500 eV and Γ. They were interpolated to 4×4×4 wavevectors, with the long-ranged forces of the Born charges. A mode's diffusivity sums its couplings to the others by the heat flux, and we gave that sum's delta function a Gaussian's standard deviation of 1.5 meV, which is four spacings of the lower half of the modes. The modes have Bose–Einstein statistics, and the structure is frozen at every temperature. Anharmonicity, the long free paths of sound waves, any electrons' heat and a film's interfaces are left out.", "known_error": "It usually reads low, and it failed its check on films. For about 55 bulk oxide glasses at room temperature, it gave a median 0.8 of the measured value, and 0.65 to 1.1 for eight in ten. About a quarter of those were measured as diffusivities, which we multiplied by our own heat capacities. For 19 oxide and nitride films the median was 0.8 too, but that range was 0.5 to 1.6, and it predicted the changes between one laboratory's films no better than assuming none. In–Zn and In–Ga–Zn oxides read 0.45 to 0.75, and no oxide of Hf or Zr could be checked. Other temperatures are nearly unchecked, and the cold values can be much lower still, as Si₃N₄'s was at 100 K.", "at_300_k_w_per_m_k": 0.948, "along_x_y_and_z_at_300_k_w_per_m_k": [0.961, 0.947, 0.935], "by_temperature_w_per_m_k": {"100 K": 0.464, "150 K": 0.655, "200 K": 0.786, "250 K": 0.879, "300 K": 0.948, "400 K": 1.04, "500 K": 1.1, "600 K": 1.13}}, "dielectric_response": {"method": "Perturbation theory in r²SCAN+rVV10 by our DFT code, on a shifted 2×2×2 mesh, with the ions' part from the harmonic modes at Γ. One soft mode can dominate that part in a cell.", "known_error": "These weren't themselves checked against measurements. In 356 oxide cells both constants were a median 2% above those of a method in VASP, whose static constant erred by about 25% against measured oxides. That one was 1.6 to 1.8 times too high for five of nine films with much La or Zr, and only 0.4 to 0.6 of the four highest measured constants, those of Nb₂O₅, SrTa₂O₆, LaLuO₃ and a bismuth borate.", "electronic_dielectric_constant": 2.72, "static_dielectric_constant": 7.02, "mean_born_charges_e": {"Ca": 2.39, "N": -2.07, "O": -1.78, "Si": 3.15}}, "run_times": ["r²SCAN+rVV10 relaxation, perturbation theory with a field and Allen–Feldman sums in our DFT code (97 atoms): 367 s on 16 vCPUs (AMD EPYC)."]}